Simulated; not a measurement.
{"formula": "YPtGa", "space_group": "Pnma", "property": "relaxed structure and formation energy", "method": {"name": "r²SCAN", "program": "dft", "known_error": "On alloys and other crystals with few anions or none in our tests, it missed measured formation enthalpies by 0.05 eV per atom and volumes by 1.5% on average. Its competing phases and elements may have used one too. Put on one zero, their energies agreed within 0.13 meV per atom in nine of ten, but about one magnetic run in fifty ended in another state."}, "notes": ["A learned potential took the relaxation's first steps, and DFT finished it. No distortion of lower symmetry was looked for, except any that an order of spins or orbitals brings, so the crystal may be unstable against one.", "The values with spin–orbit coupling rest on a further run, with no atom moved. All the others leave it out.", "The hull is built from a list of measured and predicted phases of these elements, in the same method. Most of those were relaxed by a learned potential and then loosely by DFT, which in a few left the potential's cell as it was.", "In our tests the cohesive energies of 22 transition metals missed by 0.4 eV per atom on average, and a compound carries its elements' errors in proportion.", "The states at the Fermi level are averaged over about 0.1 eV.", "The formation energy is relative to hcp Y (ferromagnetic in r²SCAN, unlike the real metal; the moments lower it by about 40 meV per atom), fcc Pt and α-Ga."], "caution": "Some of these results are doubtful; see the notes after them.", "values": {"formation_energy_eV_per_atom": -1.203, "energy_above_hull_meV_per_atom": 0, "cohesive_energy_eV_per_atom": 5.42, "band_gap_eV": 0.0, "states_at_fermi_level_per_eV_per_atom": 0.52, "unenhanced_sommerfeld_coefficient_mJ_per_K2_per_mol_of_atoms": 1.23, "density_g_per_cm3": 10.07, "volume_Å3_per_atom": 19.44, "magnetic_order": "none", "formation_energy_with_spin_orbit_eV_per_atom": -1.196, "band_gap_with_spin_orbit_eV": 0.0, "states_at_fermi_level_with_spin_orbit_per_eV_per_atom": 0.51, "dimensions_of_bonding": 3, "is_polar": false, "nearest_neighbours_Å": {"Pt–Ga": 2.59, "Y–Pt": 2.92}, "neighbours": {"Y": "6 Pt at 2.92 to 3.40 Å, 6 Ga at 3.07 to 3.23 Å and 2 Y at 3.55 Å", "Pt": "4 Ga (2 at 2.59, 1 at 2.60 and 1 at 2.75 Å) and 6 Y at 2.92 to 3.40 Å", "Ga": "4 Pt (2 at 2.59, 1 at 2.60 and 1 at 2.75 Å) and 6 Y at 3.07 to 3.23 Å"}, "shortest_distances_of_other_pairs_Å": {"Ga–Ga": 3.5}, "lowest_mixture_of_other_formulas": [{"formula": "Y3Pt4Ga4", "space_group": "Immm", "share_of_atoms": 0.458, "formation_energy_eV_per_atom": -1.121, "structure_is_from": "Alexandria"}, {"formula": "Y3Pt2Ga4", "space_group": "C2/m", "share_of_atoms": 0.375, "formation_energy_eV_per_atom": -1.04, "structure_is_from": "Alexandria"}, {"formula": "YPt", "space_group": "Pnma", "share_of_atoms": 0.167, "formation_energy_eV_per_atom": -1.351, "structure_is_from": "the Materials Project"}], "energy_above_that_mixture_meV_per_atom": -74}, "structure": {"cell": {"a": 6.942, "b": 4.419, "c": 7.605}, "sites": [["Y", "4c", 0.0126, 0.25, 0.2008], ["Pt", "4c", 0.281, 0.25, 0.9052], ["Ga", "4c", 0.1761, 0.25, 0.5777]], "relaxed_in": "r²SCAN", "before_relaxation": {"source": "a calculated one from the Materials Project", "space_group": "Pnma", "cell": {"a": 6.959, "b": 4.415, "c": 7.597}, "sites": [["Y", "4c", 0.0119, 0.25, 0.2006], ["Pt", "4c", 0.2817, 0.25, 0.9056], ["Ga", "4c", 0.1765, 0.25, 0.5781]]}}, "notes_on_the_results": {"notes": ["Learned potentials relaxed some other structures of this formula and put them higher, and DFT didn't calculate them, so one may still be lower. The nearest is in space group P-62m, and is estimated to lie about 35 meV per atom higher.", "The relaxed crystal is itself among the listed phases, one from the Materials Project, and the Materials Project or the COD lists a sample in its space group.", "No lower state came from starting with parallel or opposed spins."]}, "run_times": {"relaxation_and_ground_state": ["r²SCAN single point, 7 runs (12 atoms): from 10 s (144 k-points, light settings) to 28 s (144 k-points, spin-polarised, light settings) on 4 vCPUs (AMD EPYC), summing to 2.3 min.", "r²SCAN single point, 4 runs: from 10 s (12 atoms, 400 k-points) to 19 s (24 atoms, 72 k-points, spin-polarised, light settings) on 16 vCPUs (AMD EPYC), summing to 59 s.", "r²SCAN relaxation, 2 runs (12 atoms, 4 steps): 11 s (168 k-points) and 20 s (400 k-points) on 16 vCPUs (AMD EPYC).", "r²SCAN single point with band energies (12 atoms, 192 k-points, bands at 198 k-points): 15 s on 16 vCPUs (AMD EPYC).", "r²SCAN single point with density of states (12 atoms, 108 k-points, 864-point k-mesh for the density of states): 11 s on 16 vCPUs (AMD EPYC).", "r²SCAN+SOC single point with density of states (12 atoms, 108 k-points, 864-point k-mesh for the density of states): 41 s on 16 vCPUs (AMD EPYC).", "Together these used 51 vCPU-minutes."]}}